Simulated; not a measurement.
{"series": "Ions by the loss of OH from MH(OH)2, in the gas", "what_changes": "the central atom, M", "about": "These values are gathered from the members' own records, and the series may have further members that aren't given here. A pair of members is compared in the methods that have both. The methods disagree on it if two put it in opposite orders, each by more than any stated margin, and it's otherwise too close to tell if one is within that margin. Signs are counted likewise. A percentage is null where the mean size is within the margin. Agreement between methods doesn't show that they're right.", "quantities": [{"quantity": "the threshold at 0 K of dissociative attachment, with the electron on what is lost, in eV", "methods_and_checks": ["A threshold is the least energy that an electron has to bring for the parts at rest, with no barrier or resonance calculated, and a negative one means that the step gives out energy. Single points in PySCF, in a triple-zeta basis with diffuse functions (quadruple zeta for CCSD(T)), on ωB97X-D3(BJ) structures, with a shared spin–orbit shift and, unless the value is vertical, zero-point energy. A member may never have been made. Each ion has the lowest form that any start reached. Other isomers weren't searched for, and may lie lower. Thresholds of attachment aren't checked against measurements."], "members": [{"member": "e⁻ + BH(OH)2 → BH(OH) + OH⁻", "ωB97M-V": 4.7, "PBE0-D3(BJ)": 4.63, "r²SCAN-D4": 4.52, "B2GP-PLYP-D3(BJ)": 4.57, "CCSD(T)": 4.58}, {"member": "e⁻ + AlH(OH)2 → AlH(OH) + OH⁻", "ωB97M-V": 3.88, "PBE0-D3(BJ)": 3.71, "r²SCAN-D4": 3.71, "B2GP-PLYP-D3(BJ)": 3.78, "CCSD(T)": 3.8}, {"member": "e⁻ + GaH(OH)2 → GaH(OH) + OH⁻", "ωB97M-V": 2.73, "PBE0-D3(BJ)": 2.73, "r²SCAN-D4": 2.69, "B2GP-PLYP-D3(BJ)": 2.75, "CCSD(T)": 2.79}, {"member": "e⁻ + InH(OH)2 → InH(OH) + OH⁻", "ωB97M-V": 2.05, "PBE0-D3(BJ)": 2.01, "r²SCAN-D4": 1.97, "B2GP-PLYP-D3(BJ)": 1.99, "CCSD(T)": 2.04}, {"member": "e⁻ + SiH(OH)2 → SiH(OH) + OH⁻", "ωB97M-V": 2.09, "PBE0-D3(BJ)": 2.42, "r²SCAN-D4": 2.54, "B2GP-PLYP-D3(BJ)": 2.25, "CCSD(T)": 2.14}, {"member": "e⁻ + GeH(OH)2 → GeH(OH) + OH⁻", "ωB97M-V": 0.97, "PBE0-D3(BJ)": 1.18, "r²SCAN-D4": 1.25, "B2GP-PLYP-D3(BJ)": 1.03, "CCSD(T)": 0.96}, {"member": "e⁻ + SnH(OH)2 → SnH(OH) + OH⁻", "ωB97M-V": 0.65, "PBE0-D3(BJ)": 0.78, "r²SCAN-D4": 0.87, "B2GP-PLYP-D3(BJ)": 0.59, "CCSD(T)": 0.59}], "agreement": {"margin": 0.05, "all methods": {"on_each_member's_sign": {"agree": 7, "disagree": 0}, "on_each_pair's_order": {"agree": 20, "disagree": 0, "too_close_to_tell": 1}}, "PBE0-D3(BJ) against ωB97M-V": {"on_each_member's_sign": {"agree": 7, "disagree": 0}, "on_each_pair's_order": {"agree": 20, "disagree": 0, "too_close_to_tell": 1}, "mean_difference": 0.0557, "mean_absolute_difference_as_percent_of_the_mean_size": 5.6, "mean_absolute_difference_in_changes_between_members_as_percent_of_their_mean_size": 12.0}, "r²SCAN-D4 against ωB97M-V": {"on_each_member's_sign": {"agree": 7, "disagree": 0}, "on_each_pair's_order": {"agree": 20, "disagree": 0, "too_close_to_tell": 1}, "mean_difference": 0.0686, "mean_absolute_difference_as_percent_of_the_mean_size": 8.3, "mean_absolute_difference_in_changes_between_members_as_percent_of_their_mean_size": 16.6}, "B2GP-PLYP-D3(BJ) against ωB97M-V": {"on_each_member's_sign": {"agree": 7, "disagree": 0}, "on_each_pair's_order": {"agree": 20, "disagree": 0, "too_close_to_tell": 1}, "mean_difference": -0.0157, "mean_absolute_difference_as_percent_of_the_mean_size": 3.5, "mean_absolute_difference_in_changes_between_members_as_percent_of_their_mean_size": 6.8}, "CCSD(T) against ωB97M-V": {"on_each_member's_sign": {"agree": 7, "disagree": 0}, "on_each_pair's_order": {"agree": 20, "disagree": 0, "too_close_to_tell": 1}, "mean_difference": -0.0243, "mean_absolute_difference_as_percent_of_the_mean_size": 2.3, "mean_absolute_difference_in_changes_between_members_as_percent_of_their_mean_size": 4.6}}}, {"quantity": "the threshold at 0 K of dissociative ionisation, in eV", "methods_and_checks": ["A threshold is the least energy that an electron has to bring for the parts at rest, with no barrier or resonance calculated, and a negative one means that the step gives out energy. Single points in PySCF, in a triple-zeta basis with diffuse functions (quadruple zeta for CCSD(T)), on ωB97X-D3(BJ) structures, with a shared spin–orbit shift and, unless the value is vertical, zero-point energy. A member may never have been made. Each ion has the lowest form that any start reached. Other isomers weren't searched for, and may lie lower. The check that follows covers only the members that are marked as within it. On 16 measured thresholds of dissociative ionisation (of halomethanes, three hydrides and three carbonyls), ωB97M-V is off by a mean of 0.25 eV (2.1%), which passes the limit of 3% that was set beforehand, as do its trends."], "members": [{"member": "e⁻ + BH(OH)2 → BH(OH)⁺ + OH + 2 e⁻", "ωB97M-V": 13.22, "PBE0-D3(BJ)": 13.29, "r²SCAN-D4": 13.28, "B2GP-PLYP-D3(BJ)": 13.23, "CCSD(T)": 13.31}, {"member": "e⁻ + AlH(OH)2 → AlH(OH)⁺ + OH + 2 e⁻", "ωB97M-V": 12.53, "PBE0-D3(BJ)": 12.49, "r²SCAN-D4": 12.57, "B2GP-PLYP-D3(BJ)": 12.56, "CCSD(T)": 12.64}, {"member": "e⁻ + GaH(OH)2 → GaH(OH)⁺ + OH + 2 e⁻", "ωB97M-V": 11.67, "PBE0-D3(BJ)": 11.61, "r²SCAN-D4": 11.72, "B2GP-PLYP-D3(BJ)": 11.72, "CCSD(T)": 11.84}, {"member": "e⁻ + InH(OH)2 → InH(OH)⁺ + OH + 2 e⁻", "ωB97M-V": 10.83, "PBE0-D3(BJ)": 10.71, "r²SCAN-D4": 10.8, "B2GP-PLYP-D3(BJ)": 10.82, "CCSD(T)": 10.93}, {"member": "e⁻ + SiH(OH)2 → SiH(OH)⁺ + OH + 2 e⁻", "ωB97M-V": 12.51, "PBE0-D3(BJ)": 12.58, "r²SCAN-D4": 12.63, "B2GP-PLYP-D3(BJ)": 12.57, "CCSD(T)": 12.69}, {"member": "e⁻ + GeH(OH)2 → GeH(OH)⁺ + OH + 2 e⁻", "ωB97M-V": 11.69, "PBE0-D3(BJ)": 11.69, "r²SCAN-D4": 11.76, "B2GP-PLYP-D3(BJ)": 11.73, "CCSD(T)": 11.85}], "agreement": {"margin": 0.05, "all methods": {"on_each_member's_sign": {"agree": 6, "disagree": 0}, "on_each_pair's_order": {"agree": 13, "disagree": 0, "too_close_to_tell": 2}}, "PBE0-D3(BJ) against ωB97M-V": {"on_each_member's_sign": {"agree": 6, "disagree": 0}, "on_each_pair's_order": {"agree": 13, "disagree": 0, "too_close_to_tell": 2}, "mean_difference": -0.0133, "mean_absolute_difference_as_percent_of_the_mean_size": 0.5, "mean_absolute_difference_in_changes_between_members_as_percent_of_their_mean_size": 9.0}, "r²SCAN-D4 against ωB97M-V": {"on_each_member's_sign": {"agree": 6, "disagree": 0}, "on_each_pair's_order": {"agree": 13, "disagree": 0, "too_close_to_tell": 2}, "mean_difference": 0.0517, "mean_absolute_difference_as_percent_of_the_mean_size": 0.5, "mean_absolute_difference_in_changes_between_members_as_percent_of_their_mean_size": 5.5}, "B2GP-PLYP-D3(BJ) against ωB97M-V": {"on_each_member's_sign": {"agree": 6, "disagree": 0}, "on_each_pair's_order": {"agree": 13, "disagree": 0, "too_close_to_tell": 2}, "mean_difference": 0.03, "mean_absolute_difference_as_percent_of_the_mean_size": 0.3, "mean_absolute_difference_in_changes_between_members_as_percent_of_their_mean_size": 3.1}, "CCSD(T) against ωB97M-V": {"on_each_member's_sign": {"agree": 6, "disagree": 0}, "on_each_pair's_order": {"agree": 13, "disagree": 0, "too_close_to_tell": 2}, "mean_difference": 0.135, "mean_absolute_difference_as_percent_of_the_mean_size": 1.1, "mean_absolute_difference_in_changes_between_members_as_percent_of_their_mean_size": 4.6}}}, {"quantity": "the threshold at 0 K of dissociative attachment, with the electron on what remains, in eV", "methods_and_checks": ["A threshold is the least energy that an electron has to bring for the parts at rest, with no barrier or resonance calculated, and a negative one means that the step gives out energy. Single points in PySCF, in a triple-zeta basis with diffuse functions (quadruple zeta for CCSD(T)), on ωB97X-D3(BJ) structures, with a shared spin–orbit shift and, unless the value is vertical, zero-point energy. A member may never have been made. Each ion has the lowest form that any start reached. Other isomers weren't searched for, and may lie lower. Thresholds of attachment aren't checked against measurements."], "members": [{"member": "e⁻ + BH(OH)2 → BH(OH)⁻ + OH", "ωB97M-V": 6.27, "PBE0-D3(BJ)": 6.26, "r²SCAN-D4": 6.24, "B2GP-PLYP-D3(BJ)": 6.36, "CCSD(T)": 6.23}, {"member": "e⁻ + AlH(OH)2 → AlH(OH)⁻ + OH", "ωB97M-V": 4.46, "PBE0-D3(BJ)": 4.31, "r²SCAN-D4": 4.44, "B2GP-PLYP-D3(BJ)": 4.58, "CCSD(T)": 4.48}, {"member": "e⁻ + GaH(OH)2 → GaH(OH)⁻ + OH", "ωB97M-V": 2.99, "PBE0-D3(BJ)": 2.97, "r²SCAN-D4": 3.0, "B2GP-PLYP-D3(BJ)": 3.16, "CCSD(T)": 3.13}, {"member": "e⁻ + InH(OH)2 → InH(OH)⁻ + OH", "ωB97M-V": 2.03, "PBE0-D3(BJ)": 1.95, "r²SCAN-D4": 1.96, "B2GP-PLYP-D3(BJ)": 2.03, "CCSD(T)": 2.05}, {"member": "e⁻ + SiH(OH)2 → SiH(OH)⁻ + OH", "ωB97M-V": 3.58, "PBE0-D3(BJ)": 3.53, "r²SCAN-D4": 3.59, "B2GP-PLYP-D3(BJ)": 3.71, "CCSD(T)": 3.62}, {"member": "e⁻ + GeH(OH)2 → GeH(OH)⁻ + OH", "ωB97M-V": 2.16, "PBE0-D3(BJ)": 2.12, "r²SCAN-D4": 2.15, "B2GP-PLYP-D3(BJ)": 2.25, "CCSD(T)": 2.2}], "agreement": {"margin": 0.05, "all methods": {"on_each_member's_sign": {"agree": 6, "disagree": 0}, "on_each_pair's_order": {"agree": 15, "disagree": 0}}, "PBE0-D3(BJ) against ωB97M-V": {"on_each_member's_sign": {"agree": 6, "disagree": 0}, "on_each_pair's_order": {"agree": 15, "disagree": 0}, "mean_difference": -0.0583, "mean_absolute_difference_as_percent_of_the_mean_size": 1.6, "mean_absolute_difference_in_changes_between_members_as_percent_of_their_mean_size": 3.1}, "r²SCAN-D4 against ωB97M-V": {"on_each_member's_sign": {"agree": 6, "disagree": 0}, "on_each_pair's_order": {"agree": 15, "disagree": 0}, "mean_difference": -0.0183, "mean_absolute_difference_as_percent_of_the_mean_size": 0.7, "mean_absolute_difference_in_changes_between_members_as_percent_of_their_mean_size": 1.8}, "B2GP-PLYP-D3(BJ) against ωB97M-V": {"on_each_member's_sign": {"agree": 6, "disagree": 0}, "on_each_pair's_order": {"agree": 15, "disagree": 0}, "mean_difference": 0.1, "mean_absolute_difference_as_percent_of_the_mean_size": 2.8, "mean_absolute_difference_in_changes_between_members_as_percent_of_their_mean_size": 3.5}, "CCSD(T) against ωB97M-V": {"on_each_member's_sign": {"agree": 6, "disagree": 0}, "on_each_pair's_order": {"agree": 15, "disagree": 0}, "mean_difference": 0.0367, "mean_absolute_difference_as_percent_of_the_mean_size": 1.4, "mean_absolute_difference_in_changes_between_members_as_percent_of_their_mean_size": 3.4}}}]}